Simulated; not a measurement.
{"formula": "Zr2N2Se", "space_group": "P6_3/mmc", "property": "spin–orbit splittings at the band edges", "method": {"name": "r²SCAN with spin–orbit coupling", "program": "dft", "known_error": "In our tests on 11 semiconductors with no atom heavier than tellurium, r²SCAN's split-off energies were typically 5% under the measured ones (in Carrier and Wei, arXiv:cond-mat/0403409), while its gaps are usually too narrow, and its spin splittings have had only one test against measurement (Sakano et al., arXiv:1205.3005)."}, "notes": ["The bands, and so the gap, were made self-consistent with spin–orbit coupling, with no atom moved.", "The crystal has an inversion, which with time reversal keeps every level twofold, so no band's spins are split."], "caution": "The crystal's structure or ground state is in some doubt; see the notes after the results.", "values": {"r²SCAN_gap_without_the_coupling_eV": 0.67, "r²SCAN_gap_with_the_coupling_eV": 0.65, "valence_top_at": "Γ", "conduction_bottom_at": "K", "valence_spin_splitting_meV": 0, "valence_spin_splitting_coefficient_α_eV_Å": 0, "conduction_spin_splitting_meV": 0, "conduction_spin_splitting_coefficient_α_eV_Å": 0}, "structure": {"cell": {"a": 3.653, "c": 13.259}, "sites": [["Zr", "4f", "1/3", "2/3", 0.0982], ["N", "4f", "1/3", "2/3", 0.5658], ["Se", "2b", 0, 0, 0.25]], "relaxed_in": "r²SCAN", "starting_structure": "a calculated one from the Materials Project"}, "ground_state": {"method": "r²SCAN", "program": "dft", "energy_above_hull_meV_per_atom": 0, "magnetic_order": "none"}, "notes_on_the_results": {"notes": ["Without the coupling, neither edge is a threefold level that lies clear of the other bands, so no split-off energy is given.", "The remaining notes are on the crystal's structure and ground state.", "Learned potentials relaxed some other structures of this formula and put them higher, and DFT didn't calculate them, so one may still be lower.", "At its size, the gap in r²SCAN is typically 20 to 40% too narrow, by our tests, and can be under half the real one."]}, "run_times": {"this_property": ["r²SCAN+SOC single point with band energies (10 atoms, 128 k-points, with a search for the band edges): 26 s on 16 vCPUs (AMD EPYC)."]}}